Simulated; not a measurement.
{"material": "A free film of monoclinic (P2₁/c) HfO2 with (110) faces, 8 layers of cations thick, at its crystal's own lattice, with 1 × (HCl taken up) on each face of the cell", "series": ["A free film of monoclinic (P2₁/c) HfO2 with (110) faces, 8 layers of cations thick, at its crystal's own lattice, with both faces ended alike. What changes is the ending.", "A free film of HfO2 with faces that come from the fluorite cube's {110}, 8 layers of cations thick, at its crystal's own lattice, with 1 × (HCl taken up) on each face of the cell. What changes is the phase and its face.", "A free film of a compound in the phase monoclinic (P2₁/c) with (110) faces, 8 layers of cations thick, at its crystal's own lattice, with 1 × (HCl taken up) on each face of the cell. What changes is the compound.", "A free film of monoclinic (P2₁/c) HfO2 with (110) faces, 8 layers of cations thick, at its crystal's own lattice, with n × (HCl taken up) on each face of the cell. What changes is the number n."], "method": "Plane-wave PAW DFT in VASP 6.6.1, with static nuclei and a 600 eV cutoff, on a neutral periodic film of Hf16O32Cl2H2 with 14 Å of vacuum and a dipole correction. It was cut from the crystal's r²SCAN+rVV10 structure (indexed on a cell of 5.087, 5.183 and 5.249 Å at 90.0°, 99.3° and 90.0°), with a face of 5.249 × 7.262 Å at 96.5°. Energies are on a 2×1 k-mesh that is shifted off Γ. Levels are on a 2×2 one with Γ, which can miss a band's edge, and so are HSE06's energies, as differences from r²SCAN+rVV10's. One-shot HSE06 is HSE06's energy and levels on r²SCAN+rVV10's orbitals, without self-consistency. There is no vibrational energy, substrate or electrode. The learned potential PET-MAD, with an electrostatic term of ours, relaxed 580 arrangements of a face on 2 cuts of the crystal, with the inside held, and then 44 whole films. It also relaxed 3 starts made from the forms that like films take at another thickness or strain, in a smaller cell or in a like compound. With steps from PET-MAD, r²SCAN+rVV10 relaxed 1 structure. No larger cell was searched, and no other phase unless this film or a like one fell into it. Every atom was free, with no symmetry. The other functionals' values are single points on that structure and on its crystal's. By our own marks, a film keeps its phase if at most a twentieth of its middle layers' bonds break, as few are new, and as vectors they lie within 0.42 Å of the crystal's on average. A bond that moves by over 1.2 Å counts as broken.", "known_errors": ["We have no measured energy for this sort of ending.", "The crystals' ionisation energies in HSE06, one-shot or self-consistent, against 9 from photoemission on oxides and GaN: 7% off on average (our mark is 10%), and 3 are too large in size; the changes between them are 71% off (mark 50%), and 24 of 27 go the right way. This missed our marks.", "A search with twice the effort, from another seed, found a lower form, by over 0.02 J/m², in 3 of 34 films with an ending or moved ions that keep their phase. The largest gain was 0.09 J/m², or 8% of their mean surface energy.", "The records give the forms so found, but a film with no such start may have missed as much.", "With hydrogen on the faces, the levels depend on which of several nearly tied arrangements is lowest. In 33 of our first 94 watered films with several forms, those within 0.1 eV of each other differed by over 0.5 eV in the vacuum's step, and by up to 1.9 eV, or 30% of an ionisation energy.", "In PBEsol, Quantum ESPRESSO's energies for each area differ from VASP's by 1.1% on average, in 82 of our bare films.", "On average over the 348 of our bare HfO2 films that had both, one-shot HSE06 differs from self-consistent HSE06 by 0.3% in the energy for each area, +0.05 eV (+0.6%) in the ionisation energy and +0.13 eV (+2.5%) in the gap.", "Another code, our DFT code, with its own PAW files, puts the polar, antipolar and tetragonal crystals' r²SCAN+rVV10 energies over the monoclinic's within 2.1 meV per cation of VASP's, and within 3.5%."], "thickness_at_the_crystal's_density_nm": 1.44, "r²SCAN+rVV10_phase": "Of the 78 bonds that its middle has as cut, it has broken 0, and it has made 0 new. As vectors they lie 0.06 Å from the crystal's. The coordination there is 6.7. So it keeps its phase.", "energies": {"about": "The film's energy over that of its crystal and the gases, for the area of its two faces, so it's their mean. The cell takes up 2 HCl, as free molecules at 0 K.", "surface_energy_J_per_m2": {"r²SCAN+rVV10": 0.805, "r²SCAN": 0.631, "PBEsol": 0.58, "LDA": 0.667, "one-shot HSE06": 0.531, "spread_as_percent_of_the_main_value": 34}, "the_compound's_usual_phase": "monoclinic (P2₁/c)", "the_film's_energy_over_that_phase's_crystal_and_the_gases_meV_per_cation": {"r²SCAN+rVV10": 237.9, "r²SCAN": 186.6, "PBEsol": 171.5, "LDA": 197.1, "one-shot HSE06": 157.0}, "coverage": "2.64 × (HCl taken up) per nm²", "energy_of_the_change_from_the_bare_film_eV": {"for": "each (HCl taken up)", "r²SCAN+rVV10": -2.589, "r²SCAN": -2.438, "PBEsol": -2.245, "LDA": -2.487, "one-shot HSE06": -2.327, "methods_agree_on_the_sign": "yes"}}, "r²SCAN+rVV10_stress": {"about": "The film's stress beyond its crystal's, as the mean of its two faces. It's positive where a face would shrink, and x is along the cell's first axis.", "surface_stress_N_per_m": {"xx": -1.01, "yy": 0.8, "xy": 0.12}}, "levels_eV": {"the_top's_vacuum_over_the_bottom's": {"r²SCAN+rVV10": 0.0, "r²SCAN": 0.0, "PBEsol": 0.0, "LDA": 0.0}, "about_the_edges": "Against the vacuum beside each face. The film's own edges are its last filled and first empty levels, wherever in the film they lie. The crystal's edges are those of the bulk, placed by the mean potential at the middle layers' cations, so they leave out surface states and confinement.", "the_film's_own_edges": {"r²SCAN+rVV10": {"top": {"ionisation_energy": 8.06, "electron_affinity": 3.49}, "bottom": {"ionisation_energy": 8.06, "electron_affinity": 3.5}, "gap": 4.56}, "one-shot HSE06": {"top": {"ionisation_energy": 8.79, "electron_affinity": 3.03}, "bottom": {"ionisation_energy": 8.79, "electron_affinity": 3.03}, "gap": 5.76}}, "the_crystal's_edges": {"r²SCAN+rVV10": {"top": {"ionisation_energy": 8.19, "electron_affinity": 3.63}, "bottom": {"ionisation_energy": 8.19, "electron_affinity": 3.63}, "gap": 4.56}, "one-shot HSE06": {"top": {"ionisation_energy": 8.92, "electron_affinity": 3.17}, "bottom": {"ionisation_energy": 8.92, "electron_affinity": 3.17}, "gap": 5.75}}, "change_in_the_crystal's_ionisation_energy_from_the_bare_film_as_the_faces'_mean": {"r²SCAN+rVV10": 2.0, "one-shot HSE06": 1.99, "methods_agree_on_the_sign": "yes"}}, "r²SCAN+rVV10_structure": {"about": "Coordinations are Hoppe's effective ones, with their weighted bond lengths. An anion's charge is Bader's, with its hydrogens'. A face's anions are those down to 1.2 Å under its outer layer of cations.", "space_group_within_0.05_A": "P-1", "its_cut_leaves_two_like_faces": true, "the_crystal": {"coordination": 6.8, "bond_A": 2.125, "bader_charge_e": 2.65, "anions": ["4 O on 3 cations at 2.08 Å, -1.30 e", "4 O on 4 cations at 2.19 Å, -1.35 e"]}, "layers_of_cations_from_the_top": {"coordination": [5.9, 6.8, 6.7, 6.8, 6.8, 6.7, 6.8, 5.9], "bond_A": [2.122, 2.129, 2.119, 2.125, 2.125, 2.119, 2.129, 2.122], "bader_charge_e": [2.6, 2.66, 2.65, 2.65, 2.65, 2.65, 2.66, 2.6]}, "spacings_between_them_A": [1.383, 2.173, 1.474, 2.129, 1.473, 2.173, 1.383], "their_changes_from_the_crystal's_percent": [-8.0, 3.4, -2.0, 1.3, -2.0, 3.4, -8.0], "each_face's_anions_and_any_foreign_ones_inside": {"top": ["1 Cl on 1 cation at 2.40 Å, -0.69 e", "4 O on 3 cations at 2.08 Å, -1.29 e", "1 OH on 2 cations at 2.15 Å, -0.68 e"], "bottom": ["1 Cl on 1 cation at 2.40 Å, -0.69 e", "4 O on 3 cations at 2.08 Å, -1.29 e", "1 OH on 2 cations at 2.15 Å, -0.68 e"]}, "cell_A": [[5.249, 0.0, 0.0], [-0.822, 7.215, 0.0], [0.0, 0.0, 31.1]], "fractional_positions": {"Cl": "0.0995 0.2008 0.7747; 0.9286 0.6067 0.2253", "H": "0.5650 0.9729 0.7327; 0.4610 0.8347 0.2673", "O": "0.3582 0.5233 0.7069; 0.5133 0.9088 0.7065; 0.8821 0.5372 0.7055; 0.0302 0.0057 0.6877; 0.7293 0.2439 0.6665; 0.2514 0.3247 0.6431; 0.8914 0.7297 0.6382; 0.3941 0.7425 0.6379; 0.4670 0.0377 0.5939; 0.9651 0.0476 0.5928; 0.6111 0.4356 0.5898; 0.1271 0.5287 0.5684; 0.8179 0.7648 0.5474; 0.3320 0.8583 0.5267; 0.9783 0.2448 0.5240; 0.4800 0.2537 0.5216; 0.5464 0.5538 0.4784; 0.0480 0.5627 0.4761; 0.6942 0.9493 0.4733; 0.2082 0.0426 0.4526; 0.8993 0.2788 0.4316; 0.4153 0.3718 0.4102; 0.0614 0.7599 0.4072; 0.5594 0.7698 0.4061; 0.6323 0.0650 0.3622; 0.1350 0.0777 0.3619; 0.7749 0.4828 0.3569; 0.2971 0.5635 0.3335; 0.9962 0.8018 0.3123; 0.1443 0.2702 0.2945; 0.5131 0.8986 0.2935; 0.6682 0.2842 0.2931", "Hf": "0.0702 0.3004 0.7014; 0.1560 0.7485 0.6906; 0.6032 0.4979 0.6561; 0.7053 0.9759 0.6469; 0.1597 0.8031 0.5841; 0.2526 0.2762 0.5792; 0.6955 0.0183 0.5370; 0.7822 0.4894 0.5315; 0.2442 0.3181 0.4686; 0.3308 0.7892 0.4630; 0.7738 0.5313 0.4209; 0.8667 0.0044 0.4159; 0.3210 0.8315 0.3532; 0.4232 0.3096 0.3439; 0.8703 0.0590 0.3095; 0.9562 0.5070 0.2986"}}, "run_times": ["a crystal's r²SCAN+rVV10 relaxation in VASP, with steps from PET-MAD (12 atoms): 473 s on 16 vCPUs (AMD EPYC).", "a search of the faces with the learned potential PET-MAD, 7 runs (48 to 52 atoms): 143 to 270 s each on 16 vCPUs (AMD EPYC, Intel Xeon).", "a film's r²SCAN+rVV10 relaxation in VASP, with steps from PET-MAD, 2 runs (48 to 52 atoms): 497 to 719 s each on 16 vCPUs (AMD EPYC).", "relaxations with the learned potential PET-MAD, 5 runs (48 to 52 atoms): 19 to 179 s each on 8 vCPUs (AMD EPYC, Intel Xeon).", "a film's single points in VASP, in r²SCAN+rVV10, r²SCAN, PBEsol and the LDA, with Bader's charges by critic2, 2 runs (48 to 52 atoms): 893 to 1,215 s each on 16 vCPUs (AMD EPYC, Intel Xeon).", "a film's one-shot HSE06 single point in VASP, after one in r²SCAN+rVV10, 2 runs (48 to 52 atoms): 683 to 966 s each on 16 vCPUs (AMD EPYC).", "a crystal's single points in VASP, in r²SCAN+rVV10, r²SCAN, PBEsol and the LDA, with Bader's charges by critic2 (12 atoms): 161 s on 8 vCPUs (AMD EPYC).", "a crystal's one-shot HSE06 single point in VASP, after one in r²SCAN+rVV10, 2 runs (12 atoms): 135 to 168 s each on 8 vCPUs (AMD EPYC).", "a crystal's single points in VASP, in r²SCAN+rVV10, r²SCAN, PBEsol and the LDA, with Bader's charges by critic2 (12 atoms): 176 s on 16 vCPUs (AMD EPYC).", "a film's HSE06 single point in VASP, after one in r²SCAN+rVV10 (48 atoms): 2,405 s on 32 vCPUs (Intel Xeon).", "a crystal's HSE06 single point in VASP, after one in r²SCAN+rVV10 (12 atoms): 1,142 s on 32 vCPUs (AMD EPYC).", "a molecule's r²SCAN+rVV10 relaxation in VASP, and its single points in the other functionals (2 atoms): 239 s on 16 vCPUs (AMD EPYC)."]}